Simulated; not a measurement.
{"property": "capture of carriers at a defect's level", "host": "4H-SiC", "formula": "SiC", "space_group": "P6_3mc", "defect": "Si on a site of C next to vanadium (V, which isn't a vacancy) on a site of Si", "symbol": "Si_C–V_Si", "level": "(+2/+1)", "lies_on": "the quasi-cubic site of C and the quasi-cubic site of Si", "method": "Every value is calculated by DFT, and not measured, in our plane-wave PAW DFT code. Each is under its method's name: the screened hybrid HSE06; DD-r²SCAN, which is r²SCAN with a share of 1/ε∞ = 0.151 of unscreened exact exchange; the middle-range hybrid HISS; or plain r²SCAN, whose gap is too narrow. The cell has 160 sites, on r²SCAN's lattice, with a shifted 2×2×2 k-mesh and smooth cutoffs centred on 390 eV (HSE06, DD-r²SCAN, HISS and r²SCAN). Each charge's start came from a search of many sites, shapes and spins in r²SCAN and HSE06, on an earlier build. HSE06 relaxed those starts. To find two states that a downhill path joins, one charge's structure is then given the other charge and relaxed. Each method relaxed both states at those spins, and followed each along the line through the minima, with closed shells kept unpolarised. Lower electronic states were searched for at both minima's structures, and not at the other points. The points take a looser SCF tolerance than the default, which moved a test's energy by under 0.2 meV. Where the carrier leaves its orbital on the defect, the difference of the two curves is extended as a straight line. Levels have Kumagai and Oba's correction (Phys. Rev. B 89, 195205), and count from that method's own band edges. The ions beyond the cell are added, as a second vibration that a point charge displaces, to the relaxation energies, Huang–Rhys factors, light, barriers and cross-sections. Cross-sections follow Alkauskas, Yan and Van de Walle (Phys. Rev. B 90, 075202), on each method's anharmonic curves. All take HSE06's electron–phonon coupling with the bands within 26 meV of the edge, uncorrected for the cell's charge, and a point charge's Sommerfeld factor at HSE06's harmonic mean mass. That analysis is by our own code. There is no spin–orbit coupling, dispersion term, vibrational entropy or narrowing of the gap by vibrations.", "lab_check": {"result": "This kind missed most of the marks that were set before it was compared with measurements. Only its levels passed. The figures are HSE06's, mostly for Si, Ge and GaN, and no gate oxide or silicon nitride was checked.", "levels": "Passed in HSE06 and DD-r²SCAN, and missed in the other two. 55 of 57 were found, and missed by 0.13 eV on average (10% of the gap), and by up to 0.67. DD-r²SCAN's missed by 0.13, HISS's by 0.18 and r²SCAN's by 0.28. Differences within a host missed by 0.14 eV, which is 90% of their mean size, though those over 0.2 eV had the right sign in 93% of pairs. The only three in oxides (Ga₂O₃ and ZnO) were all about 0.4 eV too shallow (34 to 71% of their depth). HSE06's gaps of GaN and AlN are 8% too narrow, and the other hybrids' 5 to 16% too wide. Oxides' gaps may be further off.", "relaxation_energies": "Missed. 20 were too large by 0.17 eV on average (53% of the measured mean), as an offset and not a factor, and the other hybrids' were larger still. In GaN about 0.07 eV of that comes from how the measured ones are defined. Changes within a host were good to 28%, and those over 0.1 eV had the right sign in 96% of pairs. Ten phonon energies were 37% too low, largely as they leave out the ions beyond the cell.", "light": "Missed. All 16 energies were too low, by 0.45 eV on average (17%; DD-r²SCAN's missed by 12% and HISS's by 11%) and by up to 1.3 in ZnO, though changes over 0.2 eV within a host all had the right sign. Ten widths in GaN were within 11% on average, but their order was unreliable.", "cross_sections": "Missed badly. 30 of 44 got a value. The 16 that release under three times their relaxation energy were off by a median factor of 10, and by up to 10⁵. The other 14 were off by a median factor of about 6,000, and by up to 10¹⁰ or more, nearly all too low, as were all 7 at attractive centres.", "barriers": "Missed. The cross-sections' own had a value for only 11, which missed by 0.02 eV on average, or as much as their size. Of the 16 classical barriers on the curves, 8 were under 0.1 eV, and the rest were 0.12 to 2.3 eV. So a high barrier or a small cross-section here doesn't show that the real capture is slow."}, "known_error": "A random sample, of 69 levels of 25 defects, was repeated in HSE06 in a cell about twice as large, at one k-point. In gaps over 2 eV the levels moved by 0.3% of the gap on average, the relaxation energies by 1.5% of their mean and the barriers by 5% of theirs. In narrower gaps those were 1.3%, 7% and 27%, the last mostly in a few cases. Cross-sections typically moved under twofold, but at worst by over 10⁵ (in Ge). By the later, fuller set of those repeats, about one in nine distances between the minima, and one in seven Huang–Rhys factors, moved by 10% or more. Searching 26 crossings in all coordinates changed their barriers by about 20% of their mean, and lowered 5 by over 0.1 eV. In a small cell, VASP's HSE06 repeated 172 sums of the two relaxation energies to 0.3% of their mean in the wider gaps, and to 0.5% in the narrower. In one more it ended in another electronic state, and was 55% higher. A barrier that rests on an extended curve is rough. Searching 61 defects again, with three times the random moves, found a lower state at 7 of their 183 stable charges (4%).", "definitions": "Q is the mass-weighted distance along the straight line from the higher charge's minimum (x = 0) to the lower's (x = 1). A charge's relaxation energy is its energy at the other's structure above its own minimum. Its phonon energy is from the cell's curvature along Q about that minimum, and its Huang–Rhys factor counts the phonons in its relaxation. A barrier on the curves is the least classical energy at which the two states meet, with the carrier at its band's edge. Tunnelling or a crossing off the line can make a real activation energy far lower, and a repulsive centre's field adds to it. Marcus's is (released − λ)²/4λ, for the mean relaxation energy λ, where the two are within twofold. A capture is inverted if it releases more than the final charge's relaxation energy. Light's energies are vertical ones, between the level and that band's edge. They're given where they lie in the gap and both charges keep the carrier on the defect, and don't show that it glows. A width is at half height, for a Gaussian. It takes one vibration along the line for all those in the cell, and so is narrower than they would give wherever soft and stiff ones both take part. A cross-section is for direct capture by many phonons alone, into one final structure, and is the coefficient over √(3kT/m), with the density-of-states mass. It leaves out capture through excited or hydrogen-like states, other vibrations, Auger capture and light, so a real one can be far larger. The carrier is taken to be in its band, though many oxides trap holes by themselves. A host's atom between the sites, with an empty site beside it, has sometimes just swung aside by about 1 Å, with its bonds whole. A small v is a vacancy.", "notes_with_values_in_HSE06_unless_they_name_another_method": ["Some of these results are doubtful; see the notes after them."], "band_gap_eV": {"HSE06": 3.14, "DD-r²SCAN": 3.5, "HISS": 3.68, "r²SCAN": 2.61}, "level_above_valence_band_eV": {"HSE06": 0.03, "DD-r²SCAN": 0.15, "HISS": 0.17, "r²SCAN": -0.24}, "distance_between_the_minima_u½Å": {"HSE06": 0.91, "DD-r²SCAN": 0.91, "HISS": 0.98, "r²SCAN": 0.78}, "longest_move_of_an_atom_Å": {"HSE06": 0.08, "DD-r²SCAN": 0.08, "HISS": 0.09, "r²SCAN": 0.07}, "part_of_each_relaxation_energy_from_ions_beyond_the_cell_eV": 0.09, "states": [{"charge": 2, "net_spin_μB": 1, "structure_in_HSE06": "One Si lies 0.38 Å from a 4-fold site of C, with 3 Si at 2.22 to 2.32 Å, 1 V at 2.30 Å and 1 C at 2.83 Å. One V lies 0.79 Å from a 4-fold site of Si, with 4 C at 1.90 to 2.29 Å and 4 Si at 2.30 to 2.59 Å. Those two atoms are 2.30 Å apart.", "relaxation_is_a_rough_one_from_an_extended_curve_in": "r²SCAN", "relaxation_energy_eV": {"HSE06": 0.33, "DD-r²SCAN": 0.34, "HISS": 0.41, "r²SCAN": 0.23}, "phonon_energy_meV": {"HSE06": 51, "DD-r²SCAN": 51, "HISS": 53, "r²SCAN": 47}, "Huang_Rhys_factor": {"HSE06": 5.6, "DD-r²SCAN": 5.6, "HISS": 6.8, "r²SCAN": 3.8}}, {"charge": 1, "net_spin_μB": 0, "structure_in_HSE06": "One Si lies 0.32 Å from a 4-fold site of C, with 3 Si at 2.20 Å and 1 V at 2.29 Å. One V lies 0.72 Å from a 4-fold site of Si, with 4 C at 1.90 to 2.37 Å and 4 Si at 2.29 to 2.63 Å. Those two atoms are 2.29 Å apart.", "relaxation_energy_eV": {"HSE06": 0.39, "DD-r²SCAN": 0.39, "HISS": 0.47, "r²SCAN": 0.29}, "phonon_energy_meV": {"HSE06": 56, "DD-r²SCAN": 56, "HISS": 59, "r²SCAN": 53}, "Huang_Rhys_factor": {"HSE06": 6.0, "DD-r²SCAN": 6.1, "HISS": 7.2, "r²SCAN": 4.6}}], "electron_capture": {"reaction": "Si_C–V_Si(+2) + e⁻ → Si_C–V_Si(+1)", "centre": "attractive", "energy_released_eV": {"HSE06": 3.11, "DD-r²SCAN": 3.36, "HISS": 3.51, "r²SCAN": 2.85}, "barrier_on_the_curves_eV": {"HSE06": "over 2.5", "DD-r²SCAN": "over 2.5", "HISS": "over 2.5", "r²SCAN": "over 2.5"}, "Marcus's_barrier_eV": {"HSE06": "over 2.5", "DD-r²SCAN": "over 2.5", "HISS": "over 2.5", "r²SCAN": "over 2.5"}, "emitted_light_eV": {"HSE06": 2.72, "DD-r²SCAN": 2.97, "HISS": 3.04, "r²SCAN": 2.56}, "its_width_at_0_K_eV": {"HSE06": 0.39, "DD-r²SCAN": 0.39, "HISS": 0.43, "r²SCAN": 0.35}, "doubts_on_the_cross_section": "In HSE06 the capture releases over three times its relaxation energy, where one vibration gives far too little, and other routes usually take over. An attractive centre often captures much faster through its hydrogen-like states.", "direct_multiphonon_cross_section_at_300_K_cm²": {"HSE06": "under 1e-24", "DD-r²SCAN": "under 1e-24", "HISS": "under 1e-24", "r²SCAN": "under 1e-24"}, "in_HSE06": {"coupling_eV_per_u½Å": 0.017, "coupling_taken_at": "Si_C–V_Si(+1)", "Sommerfeld_factor_at_300_K": 19.0}}, "hole_capture": {"reaction": "Si_C–V_Si(+1) + h⁺ → Si_C–V_Si(+2)", "centre": "repulsive", "energy_released_eV": {"HSE06": 0.03, "DD-r²SCAN": 0.15, "HISS": 0.17, "r²SCAN": -0.24}, "barrier_on_the_curves_eV": {"HSE06": 0.08, "DD-r²SCAN": 0.03, "HISS": 0.04}, "Marcus's_barrier_eV": {"HSE06": 0.08, "DD-r²SCAN": 0.03, "HISS": 0.04, "r²SCAN": 0.24}, "absorbed_light_that_frees_the_carrier_eV": {"HSE06": 0.42, "DD-r²SCAN": 0.54, "HISS": 0.64, "r²SCAN": 0.05}, "direct_multiphonon_cross_section_at_300_K_cm²": {"HSE06": 2.8e-18, "DD-r²SCAN": 2.1e-17, "HISS": 1.6e-17}, "its_range_among_the_hybrids_in_decades": 0.9, "in_HSE06": {"coupling_eV_per_u½Å": 0.078, "coupling_taken_at": "Si_C–V_Si(+2)", "Sommerfeld_factor_at_300_K": 0.0028, "coefficient_at_300_K_cm³_per_s": 2.5e-11, "cross_section_cm²": {"150 K": 3.2e-19, "450 K": 8.6e-18}, "its_activation_energy_near_300_K_eV": 0.08}}, "agreement_between_methods": {"the_level_lies": {"in the gap's lower half": "HSE06, DD-r²SCAN and HISS", "outside the gap": "r²SCAN"}, "the_lower_barrier_on_the_curves_is": {"the hole's": "HSE06, DD-r²SCAN, HISS and r²SCAN"}, "the_electron's_capture_is": {"inverted": "HSE06, DD-r²SCAN, HISS and r²SCAN"}, "the_hole's_capture_is": {"not inverted": "HSE06, DD-r²SCAN, HISS and r²SCAN"}, "range_of_λ_among_the_hybrids_as_percent_of_its_mean": 20}, "atoms_in_HSE06": {"orbital_that_takes_the_carrier": "By Löwdin's projections at x = 0.5 and one k-point, which can make like atoms differ, it has 25% on Si1 (mostly p), 13% on Si4 (mostly p), 6% on C6 (mostly p) and 5% on C5 (mostly p), and 12% on the half of the atoms that is furthest from the defect.", "bonds_and_near_distances_that_change_most_Å_from_+2_to_+1": ["Si4–Si1 2.318 → 2.201", "C4–V1 2.288 → 2.365", "Si6–C6 1.903 → 1.860", "Si4–C8 1.846 → 1.884", "Si5–V1 2.592 → 2.628", "Si7–C7 1.899 → 1.864"], "columns": "atom | place at x = 0, in Å from the defect's middle | move to x = 1, in Å | moments at x = 0 and 1, in μB", "nearest_atoms": ["Si1 | -0.03 0.01 1.15 | 0.05 -0.02 0.06 | 0.24 0.00", "V1 | 0.03 -0.01 -1.15 | 0.00 0.00 0.07 | 0.02 0.00", "C1 | 0.02 -1.90 -1.02 | 0.00 0.00 0.01 | 0.00 0.00", "C2 | 1.67 0.94 -1.02 | 0.00 0.00 0.01 | 0.00 0.00", "C3 | -1.62 0.93 -1.00 | -0.01 0.00 -0.01 | 0.01 0.00", "Si2 | -1.68 -1.03 2.21 | -0.01 0.03 -0.02 | 0.03 0.00", "Si3 | 0.06 1.97 2.22 | -0.04 -0.01 -0.02 | 0.05 0.00", "C4 | 0.03 -0.01 -3.44 | 0.00 0.00 -0.01 | 0.00 0.00", "Si4 | 1.76 -0.99 2.24 | -0.03 0.01 -0.04 | 0.15 0.00", "Si5 | -1.60 0.93 -2.94 | 0.01 0.00 0.01 | 0.01 0.00", "C5 | -1.54 2.69 1.53 | -0.02 0.02 0.00 | 0.05 0.00", "C6 | 1.56 -2.70 1.52 | 0.03 -0.03 0.01 | 0.07 0.00", "C7 | 3.14 0.01 1.53 | 0.04 -0.01 0.01 | 0.05 0.00", "C8 | 1.58 -0.90 4.07 | 0.01 -0.01 0.00 | 0.03 0.00", "Si6 | 3.12 -3.58 2.17 | 0.00 -0.01 -0.01 | 0.02 0.00", "Si7 | 4.68 -0.90 2.17 | 0.01 0.00 -0.01 | 0.02 0.00"]}, "curves_in_HSE06": {"columns": "x | Q in u½Å | the cell's energy in eV above its own minimum, of Si_C–V_Si(+2) | of Si_C–V_Si(+1). Brackets mark a point that the curve leaves out, as one charge's electrons are changing their state there or before it, and a dash one that wasn't obtained.", "points": ["-3.26 | -2.96 | 2.579 | 4.541", "-2.37 | -2.15 | 1.391 | 2.998", "-1.54 | -1.40 | 0.596 | 1.783", "-0.74 | -0.67 | 0.140 | 0.874", "0.00 | 0.00 | 0.000 | 0.298", "0.25 | 0.23 | 0.016 | 0.170", "0.50 | 0.45 | 0.063 | 0.076", "0.75 | 0.68 | 0.141 | 0.019", "1.00 | 0.91 | 0.246 | 0.000", "1.68 | 1.52 | (0.518) | 0.147", "2.36 | 2.14 | – | 0.612", "3.03 | 2.75 | – | 1.413", "3.71 | 3.37 | – | 2.616"]}, "host_crystal": {"primitive_cell_Å": ["3.0779 0.0000 0.0000", "-1.5390 2.6655 0.0000", "0.0000 0.0000 10.0772"], "supercell_matrix": [[0, 4, 0], [2, -1, -1], [-5, -2, 0]], "nearest_image_Å": 12.3, "means_over_directions_in_r²SCAN": {"optical_permittivity": 6.64, "static_permittivity": 10.0, "mean_longitudinal_optical_phonon_meV": 121}, "masses_of_one_band_and_valley_in_HSE06": {"electron": {"density_of_states": 0.35, "harmonic_mean": 0.34}, "hole": {"density_of_states": 1.6, "harmonic_mean": 0.68}}}, "notes_on_the_results": {"notes_with_values_in_HSE06_unless_they_name_another_method": ["This Si_C–V_Si(+2) lies 0.70 eV above the lowest that was found at that charge, which lies on the hexagonal site of C and the hexagonal site of Si and is no longer the defect as it's named. The level between the two charges' lowest states, which needs a change of site, is at 0.72 eV from the valence band's edge.", "In r²SCAN the level lies outside the gap, so one of the two charges would give up its carrier to a band."]}, "run_times": ["HSE06 relaxation and search for lower electronic states in our DFT code, 4 runs (160 atoms): 22 to 39 s each on one H100.", "HSE06 in our DFT code: both charges' relaxations, the points of both curves, and the searches for lower electronic states (160 atoms): 200 s on one H100.", "HSE06 relaxation of the perfect supercell, and band edges in the primitive cell, in our DFT code (160 atoms): 12 s on one H200.", "HSE06 electron–phonon couplings with the band edges in our DFT code (160 atoms): 106 s on one H100.", "DD-r²SCAN in our DFT code: both charges' relaxations, the points of both curves, and the searches for lower electronic states (160 atoms): 263 s on one H100.", "DD-r²SCAN relaxation of the perfect supercell, and band edges in the primitive cell, in our DFT code (160 atoms): 15 s on one H100.", "HISS in our DFT code: both charges' relaxations, the points of both curves, and the searches for lower electronic states (160 atoms): 268 s on one H100.", "HISS relaxation of the perfect supercell, and band edges in the primitive cell, in our DFT code (160 atoms): 33 s on one H200.", "r²SCAN in our DFT code: both charges' relaxations, the points of both curves, and the searches for lower electronic states (160 atoms): 1,146 s on 32 vCPUs (AMD EPYC 9755).", "r²SCAN relaxation of the perfect supercell, and band edges in the primitive cell, in our DFT code (160 atoms): 17 s on 32 vCPUs (AMD EPYC)."]}